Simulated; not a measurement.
{"formula": "CaCu3Mn4O12", "space_group": "Im-3", "property": "infrared spectrum", "method": {"name": "PBEsol+U (U = 7 eV on Cu and 3.9 eV on Mn), from the harmonic vibrations at Γ and the Born charges", "program": "dft", "known_error": "In our tests of r²SCAN on 200 measured infrared and Raman lines of 41 crystals, half of the frequencies were within 1.6% and nine in ten within 7%, soft ones worst, but no intensity was compared with a measurement; none of those tests was on a magnet or was in PBEsol+U."}, "notes": ["By symmetry, the optical modes are 2Ag + 2Eg + 4Tg, seen in Raman spectra alone; 11Tu, seen in infrared spectra alone; and 2Au + 2Eu, seen in neither.", "The lines are at their harmonic, transverse frequencies. Stability away from Γ wasn't calculated. Intensities are areas, averaged over directions and for a mole of the formula as it's written. A relative one has the largest as 100, and is null where symmetry forbids the line. Only the main shares of the kinetic energy are given. A line with no motion named may still stretch bonds.", "The remaining notes are on the crystal's structure and ground state.", "r²SCAN binds monovalent Cu in oxides too weakly against divalent Cu and the metal, by about 0.1 eV for each Cu atom in our test against measurement. So it makes Cu₂O unstable against CuO and Cu, though the real one is stable.", "r²SCAN+U can choose the wrong magnetic order, or give one to a crystal that really has none."], "caution": "The crystal's structure or ground state is in some doubt; see the notes after the results.", "values": {"infrared_active_lines": 11, "strongest_line_cm-1": null}, "structure": {"cell": {"a": 7.2}, "sites": [["Ca", "2a", 0, 0, 0], ["Cu", "6b", 0, 0.5, 0.5], ["Mn", "8c", 0.25, 0.25, 0.25], ["O", "24g", 0, 0.1813, 0.302]], "relaxed_in": "r²SCAN+U (U = 1.7 eV on Mn)", "starting_structure": "a measured one from the Crystallography Open Database"}, "ground_state": {"method": "r²SCAN+U", "program": "dft", "energy_above_hull_meV_per_atom": 1, "magnetic_order": "ferrimagnetic"}, "notes_on_the_results": {"notes": ["In r²SCAN+U the gap is under 0.3 eV, so the crystal was relaxed again in PBEsol+U, with a U of 7 eV on Cu and 3.9 eV on Mn. These results are for that crystal, and the structure that is given is the one from which it began. The new cell is 0.3% larger, and its gap on the k-mesh is 0.29 eV. In PBEsol+U the gap is only 0.29 eV, under the 0.3 eV that we ask of an infrared spectrum. So the spectrum's numbers are only as calculated, and none but the number of lines counts as a value.", "The Born charges, as means over directions and each element's atoms, are 2.52 for Ca, 1.97 for Cu, 5.25 for Mn and −2.45 for O. A flat surface's strongest phonon polariton, at which the permittivity is −1, lies at 646 cm⁻¹.", "The remaining notes are on the crystal's structure and ground state.", "The crystal has moments on Cu, which has no U, and in our tests on such compounds so narrow a gap in r²SCAN+U was typically a seventh of HSE06's."]}, "run_times": {"this_property": ["PBEsol+U single point, 13 runs (20 atoms, spin-polarised): from 7 s (3×3×3 k-mesh, light settings) to 17 s (6×6×6 k-mesh) on 4 vCPUs (AMD EPYC), summing to 2.5 min.", "PBEsol+U search for the lowest filling of the orbitals, 2 runs (20 atoms, 3×3×3 k-mesh, spin-polarised, light settings): 6 s each on 4 vCPUs (AMD EPYC).", "PBEsol+U relaxation (20 atoms, 5×5×5 k-mesh, spin-polarised, 5 steps): 9 s on 16 vCPUs (Intel Xeon).", "PBEsol+U single point with band energies (20 atoms, 6×6×6 k-mesh, bands at 60 k-points, spin-polarised): 17 s on 16 vCPUs (AMD EPYC).", "PBEsol+U single point with band energies (20 atoms, 6×6×6 k-mesh, bands at 14 k-points, spin-polarised): 22 s on 4 vCPUs (AMD EPYC).", "PBEsol+U DFPT Γ-point phonons, permittivity and Born charges with their ground state (20 atoms, 6×6×6 k-mesh, 10×10×10 k-mesh for the field's response in a reduced basis, spin-polarised): 8.3 min on 32 vCPUs (AMD EPYC).", "Together these used 4.8 vCPU-hours."]}}